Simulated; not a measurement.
{"formula": "Hf2Ru5SiB2", "space_group": "P4/mbm", "property": "orbital make-up of the electronic states", "method": {"name": "r²SCAN, with Löwdin's projections of the states", "program": "our DFT code", "known_error": "In our tests on 61 crystals, our DFT code and VASP agreed within 0.05 eV on a centre and 1 point on a share nine times in ten, but another choice of orbitals often changes a share by 10 to 60% of itself, and typically moves a centre by 0.1 eV, or by 0.3 for an early metal's d and 0.7 for a metal's p."}, "notes": ["Our DFT code projects the states on free atoms' orbitals, made orthogonal by Löwdin's method, and our own script averages over energy, so counts and shares are approximate.", "A shell's centre is the mean energy of the middle 80% of its filled states, over all its element's atoms, and its marks are the means around their 10% and 90% points. Its count includes its share of the bonds, so a formally empty shell has one too.", "Energies are from the Fermi level, and states are counted down to −12 eV, or −17 for Hf 5d, Si 3p and B 2p. A shell may have gaps between its marks, so its centre is a mean and needn't be a level. Weight in a distant band can pull a mark far out, and the centre too.", "Densities of states are of both spins, and are converged to about 5%, except beside narrow peaks and in dips. Those at the Fermi level are averaged over about 0.1 eV, so beside a steep edge they take in its tail.", "The rest of the states lies in shells that aren't named, such as most elements' outer s, or in no orbital, as between the atoms. Most metals' empty p shells aren't projected on, so their neighbours' counts and shares take in part of that weight.", "These states are calculated without spin–orbit coupling, which would split Hf 5d."], "structure": {"cell": {"a": 9.24, "c": 3.025}, "sites": [["Hf", "4g", 0.1754, 0.6754, 0], ["Ru", "2c", 0, 0.5, 0.5], ["Ru", "8j", 0.069, 0.2111, 0.5], ["Si", "2a", 0, 0, 0], ["B", "4g", 0.3756, 0.8756, 0]], "relaxed_in": "r²SCAN", "starting_structure": "a calculated one from the Alexandria database"}, "values": {"filled_shells": {"Hf 5d": {"electrons_per_atom": 2.8, "centre_eV": -2.89, "lower_mark_eV": -6.3, "upper_mark_eV": -0.7}, "Ru 4d": {"electrons_per_atom": 7.3, "centre_eV": -2.73, "lower_mark_eV": -5.6, "upper_mark_eV": -0.7}, "Si 3p": {"electrons_per_atom": 2.7, "centre_eV": -4.03, "lower_mark_eV": -6.6, "upper_mark_eV": -1.3}, "B 2p": {"electrons_per_atom": 2.4, "centre_eV": -4.19, "lower_mark_eV": -6.1, "upper_mark_eV": -1.5}}, "states_at_the_fermi_level_per_eV_per_atom": 0.36, "mean_states_per_eV_per_atom_in_ranges_from_the_fermi_level": {"−1.5 to 0 eV": 0.86, "−0.3 to 0 eV": 0.53, "0 to 0.3 eV": 0.31, "0 to 1.5 eV": 0.23}, "shares_at_the_fermi_level_percent": {"Ru 4d": 66, "Hf 5d": 16, "B 2p": 4, "Si 3p": 3, "the rest": 11}, "states_at_the_fermi_level_per_eV_per_atom_of_its_element": {"Hf 5d": 0.28, "Ru 4d": 0.48, "Si 3p": 0.11, "B 2p": 0.071}}, "ground_state": {"method": "r²SCAN", "program": "our DFT code", "energy_above_hull_meV_per_atom": 0, "magnetic_order": "none"}, "notes_on_the_results": {"notes": ["Within 1.5 eV of the Fermi level the density of states, per eV and atom and averaged over about 0.1 eV, is highest (1.08) at −1.30 eV. Within 1.5 eV of the Fermi level it is lowest (0.074) at +1.05 eV."]}, "run_times": {"this_property": ["Our DFT code, r²SCAN single point with density of states (20 atoms, 192 k-points, 1,078-point k-mesh for the density of states): 30 s on 16 vCPUs (AMD EPYC)."]}}